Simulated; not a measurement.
{"formula": "CrCu3Au12", "space_group": "P4/mmm", "property": "Bader charges", "method": {"name": "r²SCAN, with Bader's analysis of the density", "program": "our DFT code", "known_error": "In our tests on over 100 crystals, our DFT code's and VASP's mean charges of an element differed by 0.01 e in the median, and by about 0.3 e at most, in perchlorates, where our DFT code's match a calculation with all the electrons."}, "notes": ["Sites are numbered by element in the order of the structure's list, and are given only where an element's atoms differ by 0.05 e or more.", "A Bader charge is not an oxidation state: in a salt it's usually smaller, and in an alloy it also counts how the atoms share the space.", "Our own script averages the atoms' charges, and gives any maximum of the density on a bond between two like atoms of a non-metal or metalloid to those atoms.", "Electrons between the atoms, as in an electride, count as an atom's unless the density has a maximum there.", "The values leave out spin–orbit coupling.", "The remaining notes are on the crystal's structure and ground state.", "r²SCAN puts the magnetic metals Cr, Fe and Co too low in energy beside many of their compounds, so one that has been made can seem unstable, most of all where that element is among its competing phases.", "r²SCAN can give a metal moments that are too large, or that the real one lacks, and can choose the wrong order."], "caution": "The crystal's structure or ground state is in some doubt; see the notes after the results.", "values": {"mean_charges_e": {"Cr": 1.0, "Cu": 0.42, "Au": -0.19}, "charges_of_unlike_sites_e": {"Au1": -0.34, "Au2": -0.13, "Au3": -0.14, "Au4": -0.23, "Au5": -0.14}, "mean_basin_volumes_Å3": {"Cr": 11.2, "Cu": 11.5, "Au": 18.0}}, "structure": {"cell": {"a": 4.041, "c": 16.022}, "sites": [["Cr", "1a", 0, 0, 0], ["Cu", "1b", 0, 0, 0.5], ["Cu", "2g", 0, 0, 0.2533], ["Au", "1c", 0.5, 0.5, 0], ["Au", "1d", 0.5, 0.5, 0.5], ["Au", "2h", 0.5, 0.5, 0.2526], ["Au", "4i", 0, 0.5, 0.1286], ["Au", "4i", 0, 0.5, 0.3764]], "relaxed_in": "r²SCAN", "starting_structure": "a calculated one from the Alexandria database"}, "ground_state": {"method": "r²SCAN", "program": "our DFT code", "energy_above_hull_meV_per_atom": 23, "magnetic_order": "ferromagnetic", "kind_of_order_is_decided_in_this_method": false}, "notes_on_the_results": {"notes": ["The remaining notes are on the crystal's structure and ground state.", "The magnetic order is undecided, since the lowest states are too close to rank with confidence."]}, "run_times": {"this_property": ["Our DFT code, r²SCAN single point with Bader charges (16 atoms, 1,152 k-points, spin-polarised): 89 s on 16 vCPUs (AMD EPYC)."]}}